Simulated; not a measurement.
{"formula": "Sc6RuGe2", "space_group": "P-62m", "property": "plasma frequency and Fermi velocity", "method": {"name": "r²SCAN", "program": "The DFT code and BoltzTraP2 26.3.1", "known_error": "In our tests on 28 metals, its plasma frequencies missed the measured ones by 13% in the median and were mostly too high, most of all in the magnets Fe and FeSn, at 1.7 and 2.6 times the measured."}, "notes": ["BoltzTraP2 interpolated the bands from 108 irreducible k-points. The sums over the Fermi surface are at 300 K, without spin–orbit coupling. The plasma frequency is Drude's, unscreened. All electrons are taken to have one mean free path λ, which isn't calculated. Correlations that make electrons heavier are left out.", "These are the figures of the magnetic order that is given, and can change much with that order."], "caution": "The crystal's structure or ground state is in some doubt; see the notes after the results.", "structure": {"cell": {"a": 7.274, "c": 4.014}, "sites": [["Sc", "3f", 0.4108, 0, 0], ["Sc", "3g", 0.753, 0, 0.5], ["Ru", "1a", 0, 0, 0], ["Ge", "2d", "1/3", "2/3", 0.5]], "relaxed_in": "r²SCAN", "starting_structure": "a calculated one from the Alexandria database"}, "values": {"plasma_frequency_eV": 1.67, "rms_fermi_velocity_1e5_m_per_s": 2.01, "resistivity_times_mean_free_path_1e-16_ohm_m2": 39.8, "lowest_plasma_frequency_eV": 1.37, "highest_plasma_frequency_eV": 2.15, "resistivity_times_mean_free_path_along_best_axis_1e-16_ohm_m2": 26.0, "resistivity_times_mean_free_path_along_worst_axis_1e-16_ohm_m2": 54.2, "spin_polarisation_of_current_percent": 4}, "ground_state": {"method": "r²SCAN", "program": "dft", "energy_above_hull_meV_per_atom": 38, "magnetic_order": "ferromagnetic", "kind_of_order_is_decided_in_this_method": false}, "notes_on_the_results": {"notes": ["The plasma frequency is 1.37 eV in the ab plane and 2.15 along c, with a root mean square of 1.67.", "The resistivity times λ is 54.2 × 10⁻¹⁶ Ω m² in the ab plane and 26.0 along c, with a harmonic mean of 39.8.", "The mean plasma frequency is 1.21 eV for the majority spin and 1.15 eV for the minority spin, which add in squares. In these sums the two spins have 0.43 and 0.10 states per eV and atom, with root-mean-square velocities of 1.62 and 3.17 × 10⁵ m/s. With one relaxation time, the current's spin polarisation is 4%, in favour of the majority spin.", "The remaining notes are on the crystal's structure and ground state.", "The magnetic order is undecided, since the lowest states are too close to rank with confidence. DFT often gives a metal weak moments that the real one lacks, so this one's may not be real."]}, "run_times": {"this_property": ["r²SCAN single point with band energies, 3 runs (9 atoms, 588 k-points, spin-polarised): from 26 s (bands at 56 k-points) to 51 s (bands at 320 k-points) on 16 vCPUs, summing to 2.0 min.", "BoltzTraP2, band interpolation and Boltzmann transport, 2 runs (9 atoms, 13 bands): 5 s (56 irreducible k-points) and 5 s (108 irreducible k-points) on 4 vCPUs (AMD EPYC).", "Together these used 32 vCPU-minutes."]}}